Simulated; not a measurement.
{"film": "Ru", "face": "Ru(0001)", "precursor": "Ru(dmpd)2", "co_reactants": ["N2H4"], "abbreviations": {"dmpd": "2,4-dimethylpentadienyl, C7H11", "Hdmpd": "2,4-dimethyl-1,3-pentadiene, C7H12"}, "about": "A calculated cycle of thermal atomic layer deposition (ALD), in growth on one face of the film itself, so it says nothing of nucleation on another material. Its values are calculated, and use a measurement only where they say so. The precursor and the process may never have been tried, and volatility wasn't calculated. * marks an adsorbed species, (g) a gas and (s) a solid. Formulas show which atoms are joined, and no multiple bonds.", "caveat": "In rev-vdW-DF2's tests of this slab with Cl, CO and an adatom, a finer k-mesh than the energies' moved an energy of adsorption by up to 0.01 eV (0.5%), a wider cell (where the site was the same) by 0.01 eV (0.6%), and more held layers by 0.07 eV (3.3%), where the percentages are of those energies' mean size.", "series": ["Thermal ALD on Ru(0001) with N2H4, in which the metal's precursor changes", "Thermal ALD on Ru(0001) from Ru(dmpd)2, in which the co-reactant changes", "Thermal ALD from Ru(dmpd)2 and N2H4, in which the film or its face changes"], "conditions": "Ru(dmpd)2 at 10 Pa for 2 s, then N2H4 at 100 Pa for 10 s, each followed by 5 s in vacuum.", "method": {"slab": "The slab was cut from the crystal at rev-vdW-DF2's lattice (a = 2.711, c = 4.276 Å), and is 6.4 Å thick, with its lowest 50% of atoms held.", "dft": "Plane-wave PAW DFT in our DFT code. Each adsorbed fragment and each step was calculated alone on a slab about 11 to 14 Å wide. Learned potentials proposed poses and paths, and rev-vdW-DF2 gave the structures and the adsorbates' harmonic vibrations. r²SCAN+rVV10, optB88-vdW and RPBE are single points on those. optB88-vdW is close kin to rev-vdW-DF2, so their agreement shows little. RPBE has no dispersion, and can leave a molecule unbound on those structures, which acts as a false barrier to its landing, so its kinetics means little for bulky precursors.", "network": "The steps were listed by rule: the loss of each ligand, the scissions of small fragments, chosen transfers of H and of ligands, and the ways to volatile products. A step outside that list may be faster. A metal complex or silane that any of our cycles doses is taken only in the pose in which it lands, even where a step makes it on the face. Some have a form that is lower by 0.2 to about 2 eV, so such a step can be far too slow. A larger ligand breaks down only by the one or two routes that a rough search with the learned potential PET-MAD found easiest, and takes H in one order. That choice matters: for one Ru precursor, adding other cycles' carbon fragments cut the growth 7 to 600 times, and the precursor's own deposition thousands of times.", "rates": "Harmonic transition-state theory, on the adsorbates' own modes less a saddle's lowest, with those under 50 cm⁻¹ raised to that, and ideal gases with their full entropy. There's no tunnelling, and equivalent paths count once. Diffusion and a molecule's landing in its adsorbed state are assumed to have no barrier. An atom joins or leaves a solid, with no barrier, as a bare adatom. On a flat face a lone one usually lies well above the solid, so the last ligand may leave more easily at a real step or island. A metal atom can also do so with one of the face's O, as at a kink, and in a further run with one halogen. Either can give etching, which may or may not be real. Where DFT's layers of a compound film's own elements, or of Al or Zn, gather into islands, atoms also pass straight between those and the solids, which can speed etching as well as growth, though a step's values are a lone adatom's. Other atoms first have to leave theirs.", "simulation": "Our own mean-field rate equations, with 15 sites a nm² and nothing fitted to measurements, ran from the clean face for up to 100 cycles. Residues can go on building up for thousands, so even a growth that isn't marked as still changing may later fall, or stop. By-products never return, one with a metal, Si or B but no C or H leaves no faster than its vapour pressure in that functional allows (where it isn't also a reactant, and the calculated solids and 100 Pa of O2 can make it up; RPBE's is often many powers of ten above the others', and can give false etching), and the face keeps its structure. In a cycle, residues stay on top and block the face, and a solid that their chemical potentials favour is only noted. The precursor was also run by itself, on the steps that all its cycles on this face share, and once more with its metal's carbides, nitrides, oxides and phosphides free to grow and one atomic layer of the film within reach. Any carbon of its own can also become graphite, with no barrier, in a third such run, and in no other. In those three its own O, and its N except on a nitride, are crowded as its other fragments are. No other solid has a surface of its own, so the model can miss the growth of an oxide that ends a real window. The cycles ended sooner only where they repeated exactly, or were very slow to integrate. Any others are marked as still changing if their deposit varied by over 5% plus 0.005 atoms a nm² in the last 30, unless they swing. A swing's mean can depend on the time steps. Bare foreign adatoms that are under 1e-20 a site name no solid, unless the face also holds islands of them, or bare carbon chains.", "crowding": "A fragment's binding weakens as in DFT's layers of it, or of one with the same two or more atoms other than H, and steeply beyond the densest, which a small cell can make too sharp for a large ligand. Any other, and NH3, is raised by the layer's spreading pressure times its van der Waals footprint, and if it's volatile by at most its binding. Any attraction in DFT's layers is left out, unless single atoms gather into islands. A gas with a calculated vapour pressure counts as volatile above 1e-4 Pa, a sharp switch that can itself start or stop the growth. Only this cycle's own layers lend their curves, so another cycle on this face may crowd the same fragment differently. A molecule that may lie on top of the layer takes almost no room, so one that evaporates slowly can pile up past a layer. A metal complex's saddle is raised as its reactants are, and any other by the mean of its two sides. There are no hydrogen bonds between unlike species, so NH3 and H2O are hindered too much. In 5678 of our rev-vdW-DF2 calculations of a fragment or a saddle in a layer of another, made after this rule was chosen, the mean rise was 0.52 eV, and 0.80 eV by this rule, whose mean error was 0.50 eV (77% of the rises' mean size). 40% of those layers were of O, CO, Cl or F, and 75% on pure metals. A full layer can jam, since a step's products need their whole size in it, which can give a false lack of growth. Growth can be very sensitive to those sizes: making one residue 7% smaller cut one cycle's a hundredfold, and giving fragments that differ only in H their own sizes, in place of one, moved some onsets by over 200 K, in several functionals alike. The model also assumes that H crowds only H, that bare metal atoms crowd only each other, that a co-reactant's own O, N, halogen, Si, B, Al or Zn species crowd only each other (but for O beside a halide or oxide precursor), and that all the rest crowd each other. In DFT's layers those groups do crowd each other. The assumption stands in for a real layer's defects and for reactions on top of it, so the groups' amounts can add up to more than a real face holds. One further run has a single group. Where a layer was calculated in two cells, and its lone fragment binds more strongly in the wider one than in the narrower, that gain is left out, as is any smaller repulsion."}, "checks_against_measurements": ["This model missed our pass mark against published processes (70% of each outcome right, and temperatures within 50 K, better than guessing their median and 75% in order). So did an earlier version, whose cases guided its changes. It ran at its own doses, on flat faces, and is fitted to no case, but wasn't built blind to any. Growth counted, self-limited or not, at any temperature that the paper tried, unless one foreign solid stayed favoured. The figures are rev-vdW-DF2's. Its new cases are too few for a pass. Of 6 processes that grew the metal, it grew it in 3, but all of those are just old cases with one more dose. In 6 that grew an oxide or a nitride, it grew no metal, but nothing else either. For 7 precursors, its temperatures of decomposition were a mean 219 K from the published ones (42% of the absolute temperature; +162 K with its sign), or 120 K (23%; +40 K) if their carbon can become graphite, against 85 K for guessing their median. Many of the published ones are only upper bounds, and one is disputed. On the old cases, which are no test of the changes, it grew the metal in 19 of the 24 that did (RPBE in 4, and rev-vdW-DF2 in 2 if every adsorbate crowds every other), and wrongly in 3 of the 11 that didn't. It was off by 78 K (16%; +58 K) in 18 lowest reported temperatures of growth, against 47 K for guessing, and by 267 K (50%; +255 K) in 8 of decomposition, or 126 K (24%; +37 K) with graphite, against 86 K. Temperatures outside 50 to 650 °C count as those ends, and without graphite 9 of the 15 precursors didn't decompose below 650 °C. Most of the processes that grew the metal burn the ligands of Ru, Rh or Ir, and none confirms the model's growth from a chloride, or of a silicide or an aluminide.", "Against the tabulated enthalpies of 26 whole reactions of 12 precursors (halides, carbonyls and RuO₄), for each molecule of precursor, the mean absolute error was 1.57 eV (47% of the mean size) in rev-vdW-DF2, 1.59 (47%) in r²SCAN+rVV10, 1.94 (57%) in optB88-vdW and 1.76 (52%) in RPBE. Every one was too far uphill in every method, so the methods' spread doesn't show this error. VASP repeated three of them in all but RPBE, and was a further 0.05 to 0.36 eV uphill (2% to 13% of the error). In rev-vdW-DF2, 93 differences between them of over 0.3 eV (5.1 on average) were 15% off, and 95% had the right sign. So rev-vdW-DF2 missed our pass mark (0.5 eV and 15%). For 3 that burn two precursors' ligands, the mean absolute error was 5.53 eV (8.9% of the mean size) in rev-vdW-DF2, 4.46 (7.1%) in r²SCAN+rVV10, 5.67 (9.1%) in optB88-vdW and 4.88 (7.8%) in RPBE. So rev-vdW-DF2 missed our pass mark (the same).", "Against 15 barriers of small molecules on Ru, Rh, Ir and NiAl, derived from measurements (three are those of functionals that match molecular beams, one of them RPBE), the mean absolute error was 0.41 eV (46% of the mean size) in rev-vdW-DF2, 0.50 (55%) in r²SCAN+rVV10, 0.35 (39%) in optB88-vdW and 0.16 (18%) in RPBE. On average rev-vdW-DF2 put the 7 from the gas 0.56 eV (77%) too low, the 5 splittings on the surface 0.29 eV (31%) too low and the 3 recombinations 0.28 eV (22%) too high. In rev-vdW-DF2, 29 differences between them of over 0.2 eV (0.87 on average) were 58% off, and 86% had the right sign. So rev-vdW-DF2 missed our pass mark (0.2 eV and 25%, with differences under 50% off and 85% right in sign). RPBE met it. Trends between faces are barely tested. No measured case had a halogen, a precursor or a large ligand, or was on Mo or a silicide.", "Against 9 binding energies of H, O and small molecules on Ru, Rh and Ir, derived from measurements, the mean absolute error was 0.33 eV (29% of the mean size) in rev-vdW-DF2, 0.49 (43%) in r²SCAN+rVV10, 0.33 (29%) in optB88-vdW and 0.29 (25%) in RPBE. In rev-vdW-DF2, all of them were too strong. RPBE's error is mostly that of NH₃ and two alkanes, which it binds too weakly or not at all. In rev-vdW-DF2, 7 differences between them of over 0.2 eV (0.61 on average) were 25% off, and 100% had the right sign. So rev-vdW-DF2 missed our pass mark (0.2 eV and 25%, with differences under 50% off and 85% right in sign). Trends between faces are barely tested. No measured case had a halogen, a precursor or a large ligand, or was on Mo or a compound."], "this_network": {"fragments": 58, "steps": {"with a saddle": 78, "with an estimated top": 2}, "layers": 12}, "how_steps_are_given": "Each functional's list is the reaction energy and the barrier (electronic, in eV), and log10 of the rate constant per second at 200, 300 and 400 °C. All are for the bare face, and count from reactants that lie apart, so crowding changes them. A rate is the constant times each reactant's coverage, and a landing's is for one site at its dose's pressure. The bonds and the prefactor are rev-vdW-DF2's, and the prefactor goes with the electronic barrier at 300 °C. The lists of fastest steps rank only scissions, chosen transfers and desorption, and not additions or most other reverse steps, which may be faster.", "cycle": {"simulation": "rev-vdW-DF2's at 375 °C", "outcome": "self-limited growth", "its last cycle's balance for each Ru atom, to two figures, without traces but with side reactions, which an endless supply of gas can make huge": "Ru(dmpd)2(g) + 77 N2H4(g) → Ru(s) + 7.2 NHNH(g) + 14 HCN(g) + 150 H2(g) + 63 N2(g)", "route": "One closed route along that cycle's net flows, for one unit of Ru. Others run beside it, so its net reaction needn't be the balance.", "net": {"reaction": "Ru(dmpd)2(g) + 7 N2H4(g) → Ru(s) + 14 HCN(g) + 18 H2(g)", "electronic energy, and free energy at 200, 300 and 400 °C with each gas at 1 bar, in eV": {"rev-vdW-DF2": [17.64, -3.25, -6.6, -10.0], "r²SCAN+rVV10": [20.23, -0.66, -4.01, -7.41], "optB88-vdW": [16.23, -4.66, -8.01, -11.41], "RPBE": [14.49, -6.4, -9.75, -13.15]}, "agreement": "The functionals agree on the sign at 300 °C, where they differ by up to 5.74 eV, or 81% of its mean size.", "by_other_methods": {"about": "Enthalpy at 298 K, partly from measurement. The gases and the solid's free atoms are in each method, in Gaussians, with rev-vdW-DF2's vibrations. The atoms condense by their elements' measured enthalpies of sublimation (CRC Handbook, 2000), and a compound forms from its elements in rev-vdW-DF2. It has no spin–orbit coupling, whose lowering of a heavy atom would put deposition further downhill. No rate or simulation uses it. Against the tabulated enthalpies of 12 reductions of gaseous halides and oxides by H₂, the mean absolute error was 0.46 eV (20% of the mean size) in ωB97M-V, 0.55 (23%) in ωB97M(2) and 0.35 (15%) in CCSD(T). So ωB97M-V missed our pass mark (0.5 eV and 15%). On the 26 reactions by which the slabs' methods were checked, the mean absolute error was 0.72 eV (21% of the mean size) in ωB97M-V, 0.85 (25%) in ωB97M(2) and 0.32 (9.4%) in CCSD(T). On the 3 that burn ligands, the mean absolute error was 1.68 eV (2.7% of the mean size) in ωB97M-V, 1.68 (2.7%) in ωB97M(2) and 0.32 (2.1%) in CCSD(T) (on the 1 that gave a value). No scored case had Rh or Ir.", "enthalpy_at_25_°C_eV": {"CCSD(T)": 10.55, "ωB97M-V": 12.32, "ωB97M(2)": 11.72}}}, "doses": [{"dose": "Ru(dmpd)2", "sum": "Ru(dmpd)2(g) + 2 N* → Ru(s) + 2 CH3C(C)C* + 2 HCN(g) + 7 H2(g) + 2 C2*", "steps": [{"step": "Ru(dmpd)2(g) → Ru(dmpd)2*", "rev-vdW-DF2": [-1.45, 0.0, 3.7, 3.6, 3.6], "r²SCAN+rVV10": [-1.95, 0.0, 3.7, 3.6, 3.6], "optB88-vdW": [-1.42, 0.0, 3.7, 3.6, 3.6], "RPBE": [0.96, 0.96, -10.4, -8.7, -7.5]}, {"step": "Ru(dmpd)2* → Ru(CH3C(CH)CHC(CH2)CH3)(dmpd)* + H*", "rev-vdW-DF2": [-3.03, 0.23, 12.1, 12.3, 12.5], "r²SCAN+rVV10": [-3.22, 0.25, 11.9, 12.1, 12.3], "optB88-vdW": [-2.74, 0.29, 11.5, 11.8, 12.0], "RPBE": [-1.81, 0.35, 10.8, 11.2, 11.6], "bonds_at_the_saddle": "C–H 1.54 Å", "log10_prefactor": 14.3}, {"step": "Ru(CH3C(CH)CHC(CH2)CH3)(dmpd)* → Ru(dmpd)* + CH3C(CH)CHC(CH2)CH3*", "rev-vdW-DF2": [-0.43, 0.51, 8.1, 9.1, 9.9], "r²SCAN+rVV10": [-0.57, 0.46, 8.6, 9.5, 10.2], "optB88-vdW": [-0.37, 0.45, 8.7, 9.7, 10.3], "RPBE": [-0.68, 0.3, 10.3, 11.0, 11.4], "bonds_at_the_saddle": "Ru–C 2.62 Å", "log10_prefactor": 13.6}, {"step": "Ru(dmpd)* → Ru(CH3C(CH)CHC(CH2)CH3)* + H*", "rev-vdW-DF2": [-0.36, 0.4, 10.2, 10.7, 11.1], "r²SCAN+rVV10": [-0.34, 0.42, 10.0, 10.6, 11.0], "optB88-vdW": [-0.3, 0.48, 9.3, 10.0, 10.5], "RPBE": [-0.18, 0.68, 7.2, 8.3, 9.0], "bonds_at_the_saddle": "C–H 1.57 Å", "log10_prefactor": 14.2}, {"step": "Ru(CH3C(CH)CHC(CH2)CH3)* → Ru* + CH3C(CH)CHC(CH2)CH3*", "rev-vdW-DF2": [-0.43, 0.49, 7.2, 8.1, 8.7], "r²SCAN+rVV10": [-0.49, 0.53, 6.8, 7.7, 8.4], "optB88-vdW": [-0.3, 0.52, 6.9, 7.8, 8.5], "RPBE": [-0.19, 0.71, 4.9, 6.1, 7.1], "bonds_at_the_saddle": "Ru–C 3.18 Å", "log10_prefactor": 12.4}, {"step": "CH3C(CH)CHC(CH2)CH3* → CH3C(C)CHC(CH2)CH3* + H*", "times": "2", "rev-vdW-DF2": [-0.42, 0.18, 12.1, 12.3, 12.5], "r²SCAN+rVV10": [-0.47, 0.18, 12.1, 12.4, 12.5], "optB88-vdW": [-0.4, 0.21, 11.8, 12.1, 12.3], "RPBE": [-0.41, 0.2, 11.9, 12.2, 12.4], "bonds_at_the_saddle": "C–H 1.56 Å", "log10_prefactor": 13.9}, {"step": "CH3C(C)CHC(CH2)CH3* → CH3C(C)CHC(CH)CH3* + H*", "times": "2", "rev-vdW-DF2": [-0.51, 0.31, 10.9, 11.3, 11.6], "r²SCAN+rVV10": [-0.6, 0.26, 11.5, 11.8, 12.0], "optB88-vdW": [-0.42, 0.4, 10.0, 10.6, 11.0], "RPBE": [-0.48, 0.34, 10.6, 11.1, 11.4], "bonds_at_the_saddle": "C–H 1.48 Å", "log10_prefactor": 14.0}, {"step": "CH3C(C)CHC(CH)CH3* → CH3C(C)CHC(C)CH3* + H*", "times": "2", "rev-vdW-DF2": [-0.4, 0.16, 12.3, 12.5, 12.6], "r²SCAN+rVV10": [-0.44, 0.16, 12.4, 12.6, 12.7], "optB88-vdW": [-0.39, 0.19, 12.1, 12.3, 12.5], "RPBE": [-0.4, 0.17, 12.2, 12.4, 12.6], "bonds_at_the_saddle": "C–H 1.56 Å", "log10_prefactor": 13.9}, {"step": "CH3C(C)CHC(C)CH3* → CH3C(C)CH* + CH3CC*", "times": "2", "rev-vdW-DF2": [0.49, 1.47, -1.6, 1.1, 2.9], "r²SCAN+rVV10": [0.43, 1.51, -2.0, 0.7, 2.6], "optB88-vdW": [0.57, 1.55, -2.4, 0.4, 2.4], "RPBE": [0.4, 1.47, -1.5, 1.1, 2.9], "bonds_at_the_saddle": "C–C 2.09 Å", "log10_prefactor": 14.0}, {"step": "CH3C(C)CH* → CH3C(C)C* + H*", "times": "2", "rev-vdW-DF2": [0.07, 0.63, 7.6, 8.6, 9.3], "r²SCAN+rVV10": [0.05, 0.65, 7.5, 8.5, 9.2], "optB88-vdW": [0.16, 0.71, 6.8, 7.9, 8.7], "RPBE": [0.14, 0.7, 6.9, 8.0, 8.7], "bonds_at_the_saddle": "C–H 1.66 Å", "log10_prefactor": 14.2}, {"step": "CH3CC* → CH3C* + C*", "times": "2", "rev-vdW-DF2": [-0.33, 0.95, 3.1, 4.8, 6.0], "r²SCAN+rVV10": [-0.43, 0.98, 2.9, 4.6, 5.9], "optB88-vdW": [-0.35, 0.95, 3.2, 4.9, 6.1], "RPBE": [-0.28, 0.96, 3.0, 4.7, 5.9], "bonds_at_the_saddle": "C–C 2.07 Å", "log10_prefactor": 13.2}, {"step": "CH3C* → CH2C* + H*", "times": "2", "rev-vdW-DF2": [-0.1, 0.47, 8.3, 8.9, 9.4], "r²SCAN+rVV10": [-0.18, 0.42, 8.8, 9.3, 9.8], "optB88-vdW": [-0.01, 0.56, 7.3, 8.1, 8.7], "RPBE": [0.08, 0.64, 6.5, 7.5, 8.2], "bonds_at_the_saddle": "C–H 1.61 Å", "log10_prefactor": 13.1}, {"step": "CH2C* → CHC* + H*", "times": "2", "rev-vdW-DF2": [-0.1, 0.81, 6.2, 7.5, 8.4], "r²SCAN+rVV10": [-0.18, 0.77, 6.6, 7.8, 8.7], "optB88-vdW": [0.03, 0.94, 4.8, 6.3, 7.4], "RPBE": [0.05, 0.93, 4.9, 6.4, 7.4], "bonds_at_the_saddle": "C–H 1.48 Å", "log10_prefactor": 14.6}, {"step": "CHC* → C2* + H*", "times": "2", "rev-vdW-DF2": [0.48, 1.31, 0.7, 2.9, 4.5], "r²SCAN+rVV10": [0.42, 1.31, 0.7, 2.9, 4.5], "optB88-vdW": [0.52, 1.35, 0.3, 2.6, 4.2], "RPBE": [0.55, 1.37, 0.0, 2.4, 4.0], "bonds_at_the_saddle": "C–H 1.60 Å", "log10_prefactor": 14.4}, {"step": "C* + N* → CN*", "times": "2", "rev-vdW-DF2": [0.95, 2.32, -10.8, -6.6, -3.6], "r²SCAN+rVV10": [1.06, 2.52, -13.0, -8.4, -5.1], "optB88-vdW": [0.9, 2.32, -10.9, -6.6, -3.6], "RPBE": [0.79, 2.24, -10.0, -5.8, -2.9], "bonds_at_the_saddle": "C–N 1.90 Å", "log10_prefactor": 13.8}, {"step": "CN* + H* → HCN*", "times": "2", "rev-vdW-DF2": [0.1, 0.85, 4.3, 5.9, 7.0], "r²SCAN+rVV10": [0.2, 0.9, 3.7, 5.4, 6.6], "optB88-vdW": [0.11, 0.86, 4.2, 5.8, 6.9], "RPBE": [0.16, 0.84, 4.4, 6.0, 7.1], "bonds_at_the_saddle": "C–H 1.47 Å", "log10_prefactor": 13.4}, {"step": "HCN* → HCN(g)", "times": "2", "rev-vdW-DF2": [2.05, 2.05, -4.6, -0.9, 1.7], "r²SCAN+rVV10": [2.3, 2.3, -7.3, -3.1, -0.2], "optB88-vdW": [1.86, 1.86, -2.7, 0.7, 3.1], "RPBE": [1.21, 1.21, 4.3, 6.4, 8.0], "log10_prefactor": 17.1}, {"step": "2 H* → H2*, with no saddle by assumption", "times": "7", "note": "Many starts of H2* fell apart as they relaxed on the learned potential PET-MAD, so the simulation lets it split and rejoin with no saddle, beside any path that has one. DFT didn't test that.", "reaction_energy_eV": {"rev-vdW-DF2": 0.71, "r²SCAN+rVV10": 0.77, "optB88-vdW": 0.67, "RPBE": 0.66}}, {"step": "H2* → H2(g)", "times": "7", "rev-vdW-DF2": [0.52, 0.52, 9.1, 9.9, 10.5], "r²SCAN+rVV10": [0.69, 0.69, 7.3, 8.5, 9.3], "optB88-vdW": [0.44, 0.44, 9.9, 10.6, 11.1], "RPBE": [0.28, 0.28, 11.6, 12.0, 12.3], "log10_prefactor": 14.5}, {"step": "Ru* → Ru(s)", "reaction_energy_eV": {"rev-vdW-DF2": -1.34, "r²SCAN+rVV10": -1.37, "optB88-vdW": -1.26, "RPBE": -1.24}}]}, {"dose": "N2H4", "sum": "2 CH3C(C)C* + 7 N2H4(g) + 2 C2* → 12 HCN(g) + 11 H2(g) + 2 N*", "steps": [{"step": "CH3C(C)C* → CH3CC* + C*", "times": "2", "rev-vdW-DF2": [-0.26, 0.82, 5.0, 6.5, 7.6], "r²SCAN+rVV10": [-0.4, 0.82, 5.1, 6.6, 7.6], "optB88-vdW": [-0.23, 0.82, 5.0, 6.5, 7.6], "RPBE": [-0.21, 0.84, 4.9, 6.4, 7.5], "bonds_at_the_saddle": "C–C 2.05 Å", "log10_prefactor": 13.8}, {"step": "N2H4(g) → N2H4*", "times": "7", "rev-vdW-DF2": [-1.74, 0.0, 5.2, 5.1, 5.1], "r²SCAN+rVV10": [-1.91, 0.0, 5.2, 5.1, 5.1], "optB88-vdW": [-1.68, 0.0, 5.2, 5.1, 5.1], "RPBE": [-0.78, 0.0, 5.2, 5.1, 5.1]}, {"step": "CH3CC* → CH3C* + C*", "times": "2", "values": "as above"}, {"step": "N2H4* → 2 NH2*", "times": "7", "rev-vdW-DF2": [-1.65, 0.31, 10.5, 11.0, 11.3], "r²SCAN+rVV10": [-1.76, 0.4, 9.5, 10.2, 10.6], "optB88-vdW": [-1.67, 0.26, 11.0, 11.4, 11.7], "RPBE": [-1.59, 0.29, 10.7, 11.1, 11.4], "bonds_at_the_saddle": "N–N 1.89 Å", "log10_prefactor": 13.7}, {"step": "CH3C* → CH2C* + H*", "times": "2", "values": "as above"}, {"step": "CH2C* → CHC* + H*", "times": "2", "values": "as above"}, {"step": "NH2* → NH* + H*", "times": "14", "rev-vdW-DF2": [-0.68, 0.69, 7.2, 8.2, 9.0], "r²SCAN+rVV10": [-0.77, 0.69, 7.2, 8.2, 9.0], "optB88-vdW": [-0.62, 0.75, 6.6, 7.7, 8.5], "RPBE": [-0.55, 0.79, 6.1, 7.3, 8.2], "bonds_at_the_saddle": "N–H 1.36 Å", "log10_prefactor": 14.3}, {"step": "NH* → H* + N*", "times": "14", "rev-vdW-DF2": [-0.18, 1.07, 3.3, 5.1, 6.3], "r²SCAN+rVV10": [-0.25, 1.1, 3.0, 4.8, 6.1], "optB88-vdW": [-0.13, 1.12, 2.9, 4.7, 6.0], "RPBE": [-0.15, 1.09, 3.2, 5.0, 6.2], "bonds_at_the_saddle": "N–H 1.44 Å", "log10_prefactor": 14.5}, {"step": "CHC* → CH* + C*", "times": "4", "rev-vdW-DF2": [-0.3, 1.04, 2.1, 3.9, 5.3], "r²SCAN+rVV10": [-0.41, 1.07, 1.8, 3.7, 5.1], "optB88-vdW": [-0.32, 1.03, 2.2, 4.0, 5.4], "RPBE": [-0.26, 1.05, 2.0, 3.9, 5.2], "bonds_at_the_saddle": "C–C 2.12 Å", "log10_prefactor": 13.1}, {"step": "CH* → C* + H*", "times": "4", "rev-vdW-DF2": [0.05, 0.84, 5.2, 6.6, 7.6], "r²SCAN+rVV10": [-0.04, 0.82, 5.4, 6.8, 7.8], "optB88-vdW": [0.11, 0.9, 4.6, 6.1, 7.2], "RPBE": [0.12, 0.9, 4.7, 6.2, 7.2], "bonds_at_the_saddle": "C–H 1.62 Å", "log10_prefactor": 14.1}, {"step": "C2* + H* → CHC*", "times": "2", "rev-vdW-DF2": [-0.48, 0.82, 4.7, 6.3, 7.4], "r²SCAN+rVV10": [-0.42, 0.89, 4.1, 5.7, 6.9], "optB88-vdW": [-0.52, 0.83, 4.7, 6.3, 7.3], "RPBE": [-0.55, 0.82, 4.8, 6.3, 7.4], "bonds_at_the_saddle": "C–H 1.60 Å", "log10_prefactor": 13.5}, {"step": "C* + N* → CN*", "times": "12", "values": "as above"}, {"step": "CN* + H* → HCN*", "times": "12", "values": "as above"}, {"step": "HCN* → HCN(g)", "times": "12", "values": "as above"}, {"step": "2 H* → H2*, with no saddle by assumption", "times": "11", "values": "as above"}, {"step": "H2* → H2(g)", "times": "11", "values": "as above"}]}]}, "competing_reactions": {"fastest_steps_of_each_reactant_and_ligand": {"Ru(dmpd)2*": [{"step": "Ru(dmpd)2* → Ru(CH3C(CH)CHC(CH2)CH3)(dmpd)* + H*", "values": "as above"}, {"step": "Ru(dmpd)2* → Ru(dmpd)* + dmpd*", "note": "Its top isn't a converged saddle, but is held where a learned potential's was.", "rev-vdW-DF2": [-3.02, 0.3, 9.8, 10.3, 10.5], "r²SCAN+rVV10": [-3.33, 0.32, 9.7, 10.1, 10.4], "optB88-vdW": [-2.71, 0.31, 9.7, 10.1, 10.4], "RPBE": [-2.06, 0.36, 9.2, 9.7, 10.1], "log10_prefactor": 12.9}, {"step": "Ru(dmpd)2* + H* → Ru(dmpd)* + Hdmpd*", "note": "Its top isn't a converged saddle, but is held where a learned potential's was.", "rev-vdW-DF2": [-2.46, 6.2, 7.2, 7.9], "r²SCAN+rVV10": [-2.69, 0.62, 5.9, 6.9, 7.7], "optB88-vdW": [-2.31, 0.61, 6.0, 7.1, 7.8], "RPBE": [-1.69, 0.66, 5.4, 6.6, 7.4], "log10_prefactor": 12.4}, {"step": "Ru(dmpd)2* → Ru(dmpd)2(g)", "rev-vdW-DF2": [1.45, 1.45, 1.4, 4.2, 6.2], "r²SCAN+rVV10": [1.95, 1.95, -3.9, -0.2, 2.4], "optB88-vdW": [1.42, 1.42, 1.8, 4.5, 6.4], "RPBE": [-0.96, 0.0, 13.0, 13.1, 13.1], "log10_prefactor": 17.0}], "N2H4*": [{"step": "N2H4* → 2 NH2*", "values": "as above"}, {"step": "N2H4* → NH2NH* + H*", "rev-vdW-DF2": [-0.74, 0.86, 6.3, 7.6, 8.4], "r²SCAN+rVV10": [-0.81, 0.93, 5.6, 7.0, 7.9], "optB88-vdW": [-0.68, 0.9, 5.9, 7.2, 8.2], "RPBE": [-0.61, 0.92, 5.7, 7.1, 8.0], "bonds_at_the_saddle": "N–H 1.53 Å", "log10_prefactor": 15.1}, {"step": "N2H4* → N2H4(g)", "rev-vdW-DF2": [1.74, 1.74, -0.6, 2.4, 4.5], "r²SCAN+rVV10": [1.91, 1.91, -2.5, 0.9, 3.2], "optB88-vdW": [1.68, 1.68, 0.0, 2.9, 5.0], "RPBE": [0.78, 0.78, 9.5, 10.8, 11.7], "log10_prefactor": 17.7}], "dmpd*": [{"step": "dmpd* → CH3C(CH)CHC(CH2)CH3* + H*", "rev-vdW-DF2": [-0.44, 0.32, 10.8, 11.2, 11.5], "r²SCAN+rVV10": [-0.46, 0.3, 11.1, 11.5, 11.7], "optB88-vdW": [-0.41, 0.39, 10.1, 10.6, 11.0], "RPBE": [-0.43, 0.35, 10.5, 11.0, 11.3], "bonds_at_the_saddle": "C–H 1.56 Å", "log10_prefactor": 14.1}]}, "the_precursor_alone": {"about": "One dose and purge of the precursor on the clean face at 400 °C, in rev-vdW-DF2's simulation.", "gases_given_off_less_taken_up_per_nm2": {"H2(g)": 9.4, "Ru(dmpd)2(g)": -1.1, "C2H2(g)": 0.33}, "left_on_each_nm2": {"C2*": 4.6, "CH3C(C)C*": 0.98, "CHC*": 0.29, "CH*": 0.24}, "one_of_its_routes": "Ru(dmpd)2(g) → Ru(s) + 2 CH3C(C)C* + 8 H2(g) + 3 C2*", "steps": [{"step": "Ru(dmpd)2(g) → Ru(dmpd)2*", "values": "as above"}, {"step": "Ru(dmpd)2* → Ru(CH3C(CH)CHC(CH2)CH3)(dmpd)* + H*", "values": "as above"}, {"step": "Ru(CH3C(CH)CHC(CH2)CH3)(dmpd)* → Ru(dmpd)* + CH3C(CH)CHC(CH2)CH3*", "values": "as above"}, {"step": "Ru(dmpd)* → Ru(CH3C(CH)CHC(CH2)CH3)* + H*", "values": "as above"}, {"step": "Ru(CH3C(CH)CHC(CH2)CH3)* → Ru* + CH3C(CH)CHC(CH2)CH3*", "values": "as above"}, {"step": "CH3C(CH)CHC(CH2)CH3* → CH3C(C)CHC(CH2)CH3* + H*", "times": "2", "values": "as above"}, {"step": "CH3C(C)CHC(CH2)CH3* → CH3C(C)CHC(CH)CH3* + H*", "times": "2", "values": "as above"}, {"step": "CH3C(C)CHC(CH)CH3* → CH3C(C)CHC(C)CH3* + H*", "times": "2", "values": "as above"}, {"step": "CH3C(C)CHC(C)CH3* → CH3C(C)CH* + CH3CC*", "times": "2", "values": "as above"}, {"step": "CH3C(C)CH* → CH3C(C)C* + H*", "times": "2", "values": "as above"}, {"step": "CH3CC* → CH3C* + C*", "times": "2", "values": "as above"}, {"step": "CH3C* → CH2C* + H*", "times": "2", "values": "as above"}, {"step": "CH2C* → CHC* + H*", "times": "2", "values": "as above"}, {"step": "Ru* → Ru(s)", "values": "as above"}, {"step": "CHC* → C2* + H*", "times": "3", "values": "as above"}, {"step": "C* + H* → CH*", "rev-vdW-DF2": [-0.05, 0.79, 4.9, 6.4, 7.5], "r²SCAN+rVV10": [0.04, 0.86, 4.2, 5.8, 7.0], "optB88-vdW": [-0.11, 0.79, 5.0, 6.4, 7.5], "RPBE": [-0.12, 0.78, 5.1, 6.6, 7.6], "bonds_at_the_saddle": "C–H 1.62 Å", "log10_prefactor": 13.4}, {"step": "CH* + C* → CHC*", "rev-vdW-DF2": [0.3, 1.35, -1.4, 1.1, 2.9], "r²SCAN+rVV10": [0.41, 1.48, -2.8, 0.0, 1.9], "optB88-vdW": [0.32, 1.36, -1.5, 1.1, 2.8], "RPBE": [0.26, 1.31, -0.9, 1.5, 3.2], "bonds_at_the_saddle": "C–C 2.12 Å", "log10_prefactor": 13.0}, {"step": "2 H* → H2*, with no saddle by assumption", "times": "8", "values": "as above"}, {"step": "H2* → H2(g)", "times": "8", "values": "as above"}]}, "by_thermodynamics": {"about": "Each reactant's most favourable overall reaction by itself or with the film, whatever its rate, among the calculated solids and this network's gases, by rev-vdW-DF2's free energy at 300 °C.", "Ru(dmpd)2": {"reaction": "Ru(dmpd)2(g) → Ru(s) + 17/2 C(s) + 11/2 CH4(g)", "electronic energy, and free energy at 200, 300 and 400 °C with each gas at 1 bar, in eV": {"rev-vdW-DF2": [-5.66, -8.75, -9.32, -9.88], "r²SCAN+rVV10": [-5.77, -8.85, -9.43, -9.98], "optB88-vdW": [-5.76, -8.85, -9.42, -9.97], "RPBE": [-5.35, -8.43, -9.01, -9.56]}, "agreement": "The functionals agree on the sign at 300 °C, where they differ by up to 0.42 eV, or 5% of its mean size."}, "N2H4": {"reaction": "N2H4(g) → 2 H2(g) + N2(g)", "electronic energy, and free energy at 200, 300 and 400 °C with each gas at 1 bar, in eV": {"rev-vdW-DF2": [-0.21, -1.88, -2.13, -2.38], "r²SCAN+rVV10": [-0.06, -1.73, -1.98, -2.23], "optB88-vdW": [-0.34, -2.0, -2.25, -2.51], "RPBE": [-0.4, -2.07, -2.32, -2.57]}, "agreement": "The functionals agree on the sign at 300 °C, where they differ by up to 0.34 eV, or 16% of its mean size."}}, "decomposition_in_the_gas": {"method": "Single points in Gaussian bases in our DFT code, on PBE0-D3(BJ) structures, for the single steps that a search with the learned potential OrbMol-v2 found likeliest. Saddles have transition-state theory's rates, and bonds that break without one a ceiling, from rejoining at every collision. The rates are for 10 Pa of the vapour in 100 Pa of N2, and are forward ones alone, so less is lost where the products rejoin. Surfaces, chains and routes of several steps aren't counted, and can be far faster. Against 5 measured rates of silanes' and aluminium alkyls' eliminations at high pressure, the rates were off by a mean factor of 18.1 in ωB97M-V, 19.8 in PBE0-D3(BJ) and 86.0 in r²SCAN-D4. As free-energy barriers, in ωB97M-V, 8 differences between them of over 0.2 eV (0.68 on average) were 29% off, and 100% had the right sign. So ωB97M-V missed our pass mark (tenfold, with differences under 50% off and 85% right in sign). No transition metal's rate was checked, nor the slowing at low pressure. These rates aren't in the simulation.", "Ru(dmpd)2": {"fastest_at_400_°C": "Ru(dmpd)2 → Ru(CH3C(CH2)CHC(CH2)CH2) + Hdmpd", "log10 of a ceiling on the calculated channels' forward rate per second at 200, 300 and 400 °C": {"ωB97M-V": [-21.6, -14.0, -8.7], "PBE0-D3(BJ)": [-21.3, -13.8, -8.5], "r²SCAN-D4": [-21.9, -14.2, -8.9], "ωB97M(2)": [-26.0, -18.2, -12.5], "CCSD(T)": [-24.2, -16.2, -10.5]}}, "N2H4": {"fastest_at_400_°C": "N2H4 → 2 NH2", "doubts": ["The total lacks N2H4 → NHNH + H2, which has no rate but may be faster."], "log10 of a ceiling on the calculated channels' forward rate per second at 200, 300 and 400 °C": {"ωB97M-V": [-16.7, -11.6, -8.0], "PBE0-D3(BJ)": [-16.1, -11.1, -7.6], "r²SCAN-D4": [-13.5, -9.0, -5.9], "ωB97M(2)": [-16.8, -11.7, -8.1], "CCSD(T)": [-15.6, -10.7, -7.3]}}}}, "simulated_growth": {"about": "Simulated every 25 °C. Growth is the metal's atoms a nm² in the last cycle, and counts from 0.15. It's unlimited, as in chemical vapour deposition, if it's over 30 or if a dose of the precursor by itself still deposits over a quarter as much after 200 to 1,900 s of it, on the shared steps, which lack any traps or routes that this cycle's add. That deposit may then still be changing, by tenfold or more. What one reactant deposits otherwise is named at about that share, and etching is a net loss of the metal. Such rates assume an endless supply of gas. Self-limited growth needn't be saturated, since the cycle may clear the residues that stop a reactant by itself. A window is where growth is self-limited, the metal's share of the deposit is within 9 at.% of the film's, the precursor doesn't go on depositing with its residues, and no foreign solid is named. One is named only if it's favoured at the end of every dose (in unlimited growth, of the precursor's), among the elements and the incomplete set of compounds, nearly all binary, that were calculated. The face also has to hold over one atom a nm² of each of its foreign elements, even if only in whole ligands, so a solid may be favoured within a window too. Of several, the one that gains most for each of its atoms is named, though another may be more stable. Where the cycles swing, and no solid passes that test in all of them, one that passes it in over half of them is named. All four functionals put every checked deposition from a halide, a carbonyl or RuO4 too far uphill, by about half of its enthalpy's mean size, so a lack of growth, or etching, may be false even where they agree.", "doubt": "The precursor's carbon has no sink in the model's main runs, so any that stays shuts the face, and limits the growth by assumption. A lack of deposition by the precursor alone, or a window's upper end, is therefore no sign that it's stable. In the other limit, if its carbon can also become graphite with no barrier, which may be too easy, the precursor alone first goes on depositing at 200 °C in rev-vdW-DF2. Only bare C atoms and chains become graphite, so any other fragments can jam the face, and delay that by over 100 K.", "rev-vdW-DF2": {"outcomes": {"50 to 250 °C": "no growth of Ru, with solid C favoured", "275 to 300 °C": "self-limited growth, with solid C favoured", "325 to 650 °C": "self-limited growth"}, "°C": [100, 150, 200, 250, 300, 350, 400], "Ru in a cycle": [0, 0, 0, 0.03, 1.2, 1.1, 1.0], "Ru from the precursor alone, with no sink for its carbon": [0, 0, 0, 0, 0, 0, 0], "Ru from the precursor alone, if its residues can form solids, and its carbon graphite, with no barrier": [0, 0, 1.3, 1.7, 190, 1700, 8800], "C left in broken ligands by its first dose": [18, 18, 17, 17, 17, 16, 14], "at_250_°C_where_the_cycles_give_no_growth": {"left_on_each_nm2": {"N*": 8.1, "CH3C(C)C*": 3.4, "CH*": 1.3, "CHC*": 0.46}, "most_limiting_step": "C* + N* → CN*, in the dose and purge of N2H4. Its barrier on the bare face is 2.32 eV. Made ten times faster both ways, it raises the growth a few cycles later from 0.03 to 0.25, the most of 22 tried that pile up no residue. Over the last 20 of 200 more cycles the mean growth is 0.25 with that haste, and 0.03 without."}}, "r²SCAN+rVV10": {"outcomes": {"50 to 300 °C": "no growth of Ru, with solid C favoured", "325 to 350 °C": "self-limited growth, with solid C favoured", "375 to 650 °C": "self-limited growth"}, "°C": [100, 150, 200, 250, 300, 350, 400], "Ru in a cycle": [0, 0, 0, 0, 0.13, 1.1, 1.1], "Ru from the precursor alone, with no sink for its carbon": [0, 0, 0, 0, 0, 0, 0], "Ru from the precursor alone, if its residues can form solids, and its carbon graphite, with no barrier": [0, 0, 0, 1.4, 1.8, 120, 2100], "where_the_layer_swings_from_cycle_to_cycle_so_that_the_last_ones'_mean_is_given": "325 °C", "C left in broken ligands by its first dose": [18, 18, 17, 17, 17, 17, 16], "at_300_°C_where_the_cycles_give_no_growth": {"left_on_each_nm2": {"N*": 7.8, "CH*": 1.8, "CHC*": 1.7, "CH3C(C)C*": 1.6}, "most_limiting_step": "C* + N* → CN*, in the dose and purge of N2H4. Its barrier on the bare face is 2.52 eV. Made ten times faster both ways, it raises the growth a few cycles later from 0.13 to 0.62, the most of 23 tried that pile up no residue. Over the last 20 of 200 more cycles the mean growth is 0.61 with that haste, and 0.13 without."}}, "optB88-vdW": {"outcomes": {"50 to 250 °C": "no growth of Ru, with solid C favoured", "275 °C": "self-limited growth, with solid C favoured", "300 to 650 °C": "self-limited growth"}, "°C": [100, 150, 200, 250, 300, 350, 400], "Ru in a cycle": [0, 0, 0, 0.038, 1.2, 1.1, 1.1], "Ru from the precursor alone, with no sink for its carbon": [0, 0, 0, 0, 0, 0, 0], "Ru from the precursor alone, if its residues can form solids, and its carbon graphite, with no barrier": [0, 0, 1.1, 6.4, 69, 420, 2000], "C left in broken ligands by its first dose": [18, 18, 17, 17, 17, 15, 13], "at_250_°C_where_the_cycles_give_no_growth": {"left_on_each_nm2": {"N*": 8.0, "CH3C(C)C*": 3.9, "CH*": 0.35, "C*": 0.14}, "most_limiting_step": "C* + N* → CN*, in the dose and purge of N2H4. Its barrier on the bare face is 2.32 eV. Made ten times faster both ways, it raises the growth a few cycles later from 0.038 to 0.73, the most of 24 tried that pile up no residue. Over the last 20 of 200 more cycles the mean growth is 0.73 with that haste, and 0.038 without."}}, "RPBE": {"outcomes": {"50 to 650 °C": "no growth of Ru"}, "°C": [100, 150, 200, 250, 300, 350, 400], "Ru in a cycle": [0, 0, 0, 0, 0, 0, 0], "Ru from the precursor alone, with no sink for its carbon": [0, 0, 0, 0, 0, 0, 0], "Ru from the precursor alone, if its residues can form solids, and its carbon graphite, with no barrier": [0, 0, 0, 0, 0, 0, 0], "C left in broken ligands by its first dose": [0, 0, 0, 0, 0, 0, 0], "at_400_°C_where_the_cycles_give_no_growth": {"left_on_each_nm2": {"N*": 6.0}, "most_limiting_step": "Ru(dmpd)2* → Ru(CH3C(CH)CHC(CH2)CH3)(dmpd)* + H*, in the dose and purge of Ru(dmpd)2. Its barrier on the bare face is 0.35 eV. Made ten times faster both ways, it raises the growth a few cycles later from 2.7e-08 to 2.2e-07, the most of 42 tried that pile up no residue. Over the last 20 of 200 more cycles the mean growth is 2.2e-07 with that haste, and 2.7e-08 without."}}, "rev-vdW-DF2, if every adsorbate crowds every other": {"50 to 200 °C": "no growth of Ru, with solid C favoured", "225 to 375 °C": "no growth of Ru", "400 to 650 °C": "self-limited growth"}}, "one_simulated_cycle": {"about": "Cycle 3 of rev-vdW-DF2's simulation at 375 °C, on each nm². Only the largest amounts are given.", "doses": [{"dose": "Ru(dmpd)2", "gases_given_off_less_taken_up": {"H2(g)": 7.2, "HCN(g)": 5.1, "Ru(dmpd)2(g)": -1.1, "C2H2(g)": 0.025, "N2(g)": 0.012}, "left_after_its_purge": {"N*": 6.0, "C2*": 4.0, "CH3C(C)C*": 1.1, "CHC*": 0.44, "CH*": 0.36, "C*": 0.066}}, {"dose": "N2H4", "gases_given_off_less_taken_up": {"H2(g)": 160, "N2H4(g)": -83, "N2(g)": 68, "HCN(g)": 9.9, "NHNH(g)": 7.8}, "left_after_its_purge": {"N*": 7.3, "CN*": 3.8}}]}, "simulated_window_up_to_400_°C": {"rev-vdW-DF2": "325 to 400 °C", "r²SCAN+rVV10": "375 to 400 °C", "optB88-vdW": "300 to 400 °C", "RPBE": "none", "agreement": "The functionals disagree on whether there is one.", "rev-vdW-DF2, if every adsorbate crowds every other": "400 °C", "what the precursor's own deposition leaves of each window if its carbon can also become graphite with no barrier": {"rev-vdW-DF2": "none", "r²SCAN+rVV10": "none", "optB88-vdW": "none"}, "caveat": "Within rev-vdW-DF2's window, a long dose of the precursor by itself favours solid C. It might go on decomposing on that solid, which the model can't show, so a real window may end far lower.", "solids_within_a_cycle": "At 375 °C rev-vdW-DF2 favours solid C after Ru(dmpd)2, by 1.04 eV an atom. The model keeps such atoms on top, for another dose to remove, so a real film may be less pure, or that solid.", "self-limited growth, without the window's other conditions": {"rev-vdW-DF2": "275 to 400 °C", "r²SCAN+rVV10": "325 to 400 °C", "optB88-vdW": "275 to 400 °C", "RPBE": "none"}}}